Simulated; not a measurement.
{"formula": "Rh4Pt4Sb", "space_group": "I4/mmm", "property": "optical response and colour of a metal", "method": {"name": "r²SCAN", "program": "dft", "known_error": "In our tests on 21 metals, its reflectance near 633 nm missed the measured one by 4 percentage points in the median, but by 19 to 28 in copper, TiN and AuAl₂, and in an earlier test by 38 in VN."}, "notes": ["The spectrum is that of independent particles, without local fields or spin–orbit coupling. The free electrons' damping isn't calculated, but taken as 0.1 eV. The transitions between bands are smeared by 0.1 eV, and their lifetimes, which would smooth peaks and dips, are left out.", "A reflectance is a flat surface's at normal incidence, and the colour is that of its mirror reflection in daylight. They and ε are means over polarisations. The film is free-standing and has that mean ε, and the sunlight is AM1.5G. The sphere is far smaller than the wavelength, and a value for a range is a mean over photon energy.", "The lowest plasmon is taken as the first energy at which ε₁ rises through zero with an ε₂ under 2, or under 5 if that zero is sharp."], "structure": {"cell": {"a": 8.328, "c": 3.894}, "sites": [["Rh", "8h", 0.3352, 0.3352, 0], ["Pt", "8i", 0.3315, 0, 0], ["Sb", "2a", 0, 0, 0]], "relaxed_in": "r²SCAN", "starting_structure": "a calculated one from the Alexandria database"}, "values": {"unscreened_plasma_energy_of_free_electrons_eV": 5.71, "least_unscreened_plasma_energy_over_polarisations_eV": 5.55, "polarisation_of_plasmon_and_onset": "none, as they are those of the mean ε", "lowest_plasmon_eV": null, "interband_onset_eV": null, "reflectance_percent": {"450 nm": 66, "550 nm": 67, "633 nm": 69, "650 nm": 69}, "permittivity_at_633_nm": {"ε1": -14, "ε2": 27}, "interband_ε2": {"0.5 eV": 129, "0.75 eV": 80, "1 eV": 50, "1.25 eV": 35, "1.5 eV": 29, "2 eV": 26, "3 eV": 14, "5 eV": 6.2}, "plasmonic_quality_−ε1/ε2_at_633_nm": 0.51, "colour_CIELAB": {"L*": 86, "a*": 0, "b*": 1, "C*": 1}, "sunlight_absorbed_by_an_opaque_piece_percent": 27, "daylight_through_a_10_nm_film_percent": 16, "width_of_hyperbolic_range_eV": 0.0, "absorption_of_a_small_sphere_in_water_um2_per_um3": {"400 to 700 nm": 11, "700 to 1350 nm": 3.1}, "mean_interband_ε2_from_800_to_2500_nm": 59}, "ground_state": {"method": "r²SCAN", "program": "dft", "energy_above_hull_meV_per_atom": 37, "magnetic_order": "none"}, "notes_on_the_results": {"notes": ["The free electrons' plasma energy is 5.71 eV (5.5 across c and 6.0 along c). The mean ε₁ first rises through zero at 6.37 eV, but with an ε₂ of 4.6 that is too damped to count as a plasmon. With such a loss a zero counts only if its width is under a fifth of its energy, and this one's width is 3.53 eV. The mean ε has no plasmon up to 24 eV.", "Up to 8 eV, the mean ε₂ of the transitions between bands has a local peak of 5.7 at 7.2 eV. It is already over 1 at 0.3 eV, the lowest energy that is looked at, so no onset is given.", "At 633 nm, depending on the polarisation, it reflects 67% across c and 72% along c, a contrast of 5 points.", "The absorption of a small sphere of it in water has no strong, clear peak between 0.5 and 5 eV, but rises to 86 μm² per μm³ by 5 eV. The sphere's plasmon needs ε₁ near −3.5 and a small ε₂.", "From 6.27 eV to 6.40 eV, ε₁ is negative for one polarisation and positive for another. But to count as hyperbolic it has to be larger in size than ε₂ in both, and no such range is 0.05 eV wide. Within that stretch it comes nearest at 6.35 eV, where ε is −0.14 + 4.7i across c and 0.15 + 4.3i along c."]}, "run_times": {"this_property": ["r²SCAN single point with independent-particle optics (9 atoms, 648 k-points, 164 bands, k·p interpolation between the k-points): 2.2 min on 4 vCPUs (AMD EPYC)."]}}